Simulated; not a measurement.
{"material": "amorphous SiO₂/largely crystalline HfO₂ with an oxide layer of Ge, at 10.9×10¹⁴ cations/cm²", "family": "thinner and thicker dipole layers between amorphous silica and largely crystalline hafnia", "design": {"dopant": "Ge", "codopant": null, "share": 50, "cations": 12}, "added_cations_1e14_per_cm2": {"Ge": 10.88}, "method": "Learned potentials made this structure. NEP89 quenched the two films, and PET-MAD relaxed them, and then, with every mass set to 25 u, melted the middle of the stack at 5000 K, held it at 3200 K for 4.5 ps, cooled it to 1400 K in 9 ps and then to 100 K, and relaxed it. r²SCAN at 500 eV (PAW, Γ point, dipole correction) then relaxed it for up to 12 steps, towards 0.12 eV/Å. Atoms tagged 0 stayed where the potentials put them, and those tagged 2 moved as one body. The undoped stacks' and crystalline oxides' values were calculated beforehand in the DFT code, with the same PAW files. A threshold shift is the vacuum step of a blank, which is the same stack with a layer of HfO₂, less this stack's. The blank's layer has as many cations as this one. What HSE06 adds to the blank is taken from a blank with eight. No cell was tested for whether bonds still join the silica to the hafnia.", "check_against_measurements": "At this dose the method failed its check. With La, Al and Y, mean shifts from the blank were 0.37 V off, where predicting no shift gives 0.29, though the three came out in the measured order. From the stack with no layer, which wasn't the check's zero, they were 0.20 V off. The measured values were interpolated or scaled from other doses, and the other elements and quantities are unchecked at this one. No measured shift was compared for Ge.", "limits": "There is no silicon channel, gate metal or fixed charge, and the layer was put at the interface by hand. The potentials have no explicit long-range electrostatics. PET-MAD's energies favour large dipoles more than r²SCAN's do, so it probably exaggerates differences between layers. The slab's free faces can set its gap. The melt's height is fixed by an assumed volume for each oxide, which the added thickness mostly repeats.", "note": "This is one small glass. Its step scatters from glass to glass by 0.6 to 1.2 V, depending on the layer, so only the mean of many is a prediction. A state's shares are as the DFT code divides it among the atoms, and another division would give other shares.", "zero_of_the_shifts": "The blank only adds HfO₂ to HfO₂, which should shift nothing, yet its vacuum step lies 0.41 ± 0.05 V from that of the stack with no layer, for an unknown cause. So the zero of these shifts is unsure by about that much, and those from the blank were mostly more negative than the measured ones. This layer's mean shift is negative from the blank and positive from the stack with no layer, so the calculation doesn't show which way it moves a threshold.", "threshold_shift_of_all_cells_V": {"mean": -0.323, "standard_error": 0.074, "cells": 127, "mean_from_the_stack_with_no_layer": 0.088}, "r2SCAN": {"vacuum_step_hafnia_less_silica_eV": -0.172, "slab_gap_eV": 3.044, "highest_filled_state_shares": {"Si": 0.0, "O": 0.96, "Hf": 0.04, "Ge": 0.0}, "lowest_empty_state_shares": {"Si": 0.04, "O": 0.61, "Hf": 0.01, "Ge": 0.34}, "threshold_shift_V": -0.533, "largest_force_left_eV_per_angstrom": 0.084, "dopants": {"Ge": {"effective_coordination_number": 4.0, "oxygen_bond_angstrom": 1.753, "share_of_its_oxygens_on_Si": 0.34, "share_of_its_oxygens_on_Hf": 0.22}}, "Si_O_Si_bridges": 42, "oxygens_on_one_Si": 12, "O_O_bonds": 0}, "structure_from_the_learned_potentials": {"cell_angstrom": [10.5, 10.5, 30.0], "elements": "Si Si O O Si O Si O O O O O Si O O O Si O O O O Si O O Si O O O O O Si O O O O O O Si O O Si O O O Si O O O O O O Si O Si O O O Si O Si Si O Si Si Si Si Si O Si O Si O O O O Hf O Hf O O Hf O O Hf Hf Hf O Hf Hf O Hf O O O O O O O O Hf Hf O O O Hf Hf O Hf O O O O O Hf O O Hf Hf O O O Hf O O O O O Hf O O O Hf Hf O O O O Hf Hf Hf O O O O Ge O Ge Ge O O O O O Ge O O O O O O O Ge Ge O O O O Ge O O O O Ge O Ge Ge Ge Ge O O", "tags": "111011001010100101001111001110011000111011100111001000000111101000000110222122221111121121111222212122212212221121122211112111211122212211212121111111111111111111111111111111111111", "positions_angstrom": [[0.065, 8.042, 10.94], [9.726, 4.423, 11.356], [9.561, 7.202, 9.975], [8.092, 8.083, 7.596], [0.166, 2.763, 8.934], [8.156, 7.851, 12.443], [3.524, 4.917, 7.621], [3.116, 3.634, 6.677], [1.648, 10.173, 9.755], [4.098, 6.416, 5.13], [4.099, 3.379, 11.247], [0.769, 2.7, 5.7], [0.425, 0.262, 10.611], [2.774, 8.664, 6.1], [2.64, 6.227, 7.263], [7.618, 1.406, 9.598], [5.498, 5.743, 5.762], [0.051, 4.006, 10.013], [1.29, 6.825, 5.174], [4.812, 10.078, 5.694], [3.798, 6.122, 11.242], [4.29, 4.788, 10.455], [0.313, 8.275, 12.59], [3.703, 0.749, 10.658], [6.309, 0.128, 5.888], [5.06, 5.32, 7.268], [2.945, 8.194, 12.729], [1.786, 5.298, 14.779], [3.331, 4.627, 9.171], [6.863, 2.955, 7.331], [2.055, 2.389, 6.657], [5.194, 2.123, 9.111], [3.807, 8.638, 10.263], [10.346, 6.828, 7.515], [1.585, 2.335, 8.215], [8.13, 5.674, 8.609], [0.792, 0.531, 12.192], [7.232, 0.721, 11.031], [9.438, 3.202, 12.389], [6.619, 6.899, 5.706], [1.591, 0.928, 15.986], [10.28, 1.518, 9.884], [6.752, 7.124, 10.412], [3.594, 10.123, 8.129], [2.75, 7.057, 5.869], [8.235, 4.982, 11.086], [5.85, 4.814, 9.995], [6.874, 9.658, 10.816], [6.418, 1.572, 5.129], [9.166, 7.465, 5.274], [9.93, 9.502, 10.561], [3.431, 10.082, 6.522], [10.021, 4.987, 5.763], [7.791, 7.989, 5.988], [2.642, 0.963, 6.159], [6.151, 4.342, 5.154], [6.517, 0.387, 7.473], [3.039, 7.561, 11.21], [1.542, 7.465, 10.58], [3.241, 10.049, 9.681], [4.716, 1.994, 10.668], [9.66, 3.036, 7.684], [7.239, 5.632, 9.992], [9.029, 7.041, 8.435], [10.364, 6.546, 5.904], [6.956, 3.012, 5.698], [6.589, 1.735, 8.358], [8.534, 3.008, 5.302], [9.867, 3.431, 6.109], [0.124, 5.538, 12.203], [6.814, 8.233, 11.57], [7.341, 9.453, 5.435], [6.036, 7.396, 24.865], [8.429, 9.145, 22.858], [3.229, 0.396, 24.813], [5.697, 3.884, 19.58], [5.708, 2.146, 23.054], [9.846, 0.392, 23.343], [6.036, 0.396, 24.865], [3.179, 9.147, 22.856], [0.495, 7.602, 19.354], [9.663, 3.884, 21.221], [4.93, 2.362, 15.397], [2.985, 2.134, 20.67], [0.475, 3.819, 19.548], [7.18, 9.145, 24.443], [1.859, 7.504, 20.951], [8.342, 2.227, 20.747], [4.594, 7.396, 23.338], [5.618, 5.614, 15.348], [2.993, 9.194, 20.682], [8.333, 0.771, 12.22], [6.932, 9.691, 19.651], [5.708, 5.645, 23.053], [3.178, 2.147, 22.856], [0.787, 0.393, 24.869], [3.178, 5.649, 22.856], [0.303, 4.246, 17.239], [8.477, 3.897, 24.817], [8.175, 5.624, 20.727], [1.932, 5.643, 24.443], [6.036, 3.897, 24.867], [0.457, 9.144, 23.055], [1.878, 3.867, 21.031], [7.181, 5.645, 24.444], [1.932, 2.144, 24.443], [7.332, 7.948, 15.234], [7.181, 2.145, 24.444], [0.786, 3.894, 24.871], [3.227, 3.896, 24.812], [7.118, 3.92, 21.078], [4.339, 7.402, 21.236], [8.428, 2.147, 22.859], [5.559, 7.28, 19.508], [10.175, 7.077, 17.522], [3.228, 7.396, 24.814], [9.844, 7.394, 23.344], [4.595, 3.897, 23.339], [4.382, 0.508, 21.016], [7.11, 7.395, 20.873], [9.284, 5.066, 19.09], [2.875, 5.709, 20.75], [0.456, 5.644, 23.057], [4.276, 2.248, 18.815], [6.692, 1.942, 19.626], [9.649, 7.294, 21.026], [0.456, 2.144, 23.058], [5.471, 0.313, 19.06], [4.398, 3.74, 21.159], [1.676, 2.242, 19.079], [0.788, 7.394, 24.868], [1.933, 9.142, 24.442], [9.844, 3.893, 23.344], [9.714, 9.274, 19.267], [8.478, 7.396, 24.818], [8.478, 0.394, 24.816], [9.254, 0.415, 21.25], [8.399, 9.054, 20.744], [4.596, 0.397, 23.34], [0.483, 0.45, 19.137], [5.707, 9.147, 23.053], [1.779, 0.427, 20.833], [8.428, 5.648, 22.858], [4.147, 10.445, 14.083], [4.32, 8.76, 13.669], [1.301, 2.389, 15.273], [0.544, 9.818, 13.425], [0.299, 5.67, 13.947], [3.039, 3.974, 16.872], [5.948, 7.562, 17.574], [6.653, 0.096, 14.502], [0.575, 0.542, 17.153], [5.789, 3.618, 17.372], [8.605, 7.935, 14.121], [9.957, 7.017, 14.669], [4.461, 8.052, 15.237], [4.3, 5.619, 19.344], [9.662, 2.122, 19.258], [7.199, 3.556, 14.478], [9.161, 1.696, 14.731], [6.774, 5.564, 19.241], [6.616, 4.338, 15.98], [5.855, 7.249, 15.926], [1.469, 10.24, 14.802], [5.972, 1.569, 11.597], [5.587, 0.29, 17.049], [4.386, 9.062, 19.237], [9.502, 5.514, 17.403], [1.372, 5.68, 19.325], [9.317, 9.639, 14.194], [1.709, 9.159, 19.016], [3.115, 1.045, 16.575], [8.861, 3.271, 14.04], [8.035, 5.222, 16.548], [4.114, 2.595, 17.011], [1.544, 3.973, 15.982], [8.178, 0.524, 13.943], [5.163, 0.618, 15.383], [9.909, 4.406, 14.782], [5.614, 8.209, 12.631]]}, "structure_after_r2SCAN": {"cell_angstrom": [10.5, 10.5, 30.0], "elements": "Si Si O O Si O Si O O O O O Si O O O Si O O O O Si O O Si O O O O O Si O O O O O O Si O O Si O O O Si O O O O O O Si O Si O O O Si O Si Si O Si Si Si Si Si O Si O Si O O O O Hf O Hf O O Hf O O Hf Hf Hf O Hf Hf O Hf O O O O O O O O Hf Hf O O O Hf Hf O Hf O O O O O Hf O O Hf Hf O O O Hf O O O O O Hf O O O Hf Hf O O O O Hf Hf Hf O O O O Ge O Ge Ge O O O O O Ge O O O O O O O Ge Ge O O O O Ge O O O O Ge O Ge Ge Ge Ge O O", "tags": "111011001010100101001111001110011000111011100111001000000111101000000110222122221111121121111222212122212212221121122211112111211122212211212121111111111111111111111111111111111111", "positions_angstrom": [[0.1, 8.023, 10.853], [9.744, 4.396, 11.3], [9.558, 7.171, 9.96], [8.092, 8.083, 7.596], [0.169, 2.754, 8.923], [8.176, 7.859, 12.329], [3.524, 4.917, 7.621], [3.116, 3.634, 6.677], [1.698, 10.199, 9.786], [4.098, 6.416, 5.13], [4.089, 3.312, 11.239], [0.769, 2.7, 5.7], [0.433, 0.252, 10.598], [2.774, 8.664, 6.1], [2.64, 6.227, 7.263], [7.643, 1.395, 9.566], [5.498, 5.743, 5.762], [0.064, 4.021, 9.948], [1.29, 6.825, 5.174], [4.812, 10.078, 5.694], [3.796, 6.051, 11.212], [4.304, 4.718, 10.452], [0.327, 8.214, 12.479], [3.818, 0.646, 10.687], [6.309, 0.128, 5.888], [5.06, 5.32, 7.268], [2.923, 8.087, 12.654], [1.841, 5.101, 14.671], [3.353, 4.585, 9.158], [6.863, 2.955, 7.331], [2.055, 2.389, 6.657], [5.201, 2.102, 9.118], [3.816, 8.558, 10.198], [10.346, 6.828, 7.515], [1.585, 2.335, 8.215], [8.13, 5.674, 8.609], [0.767, 0.474, 12.186], [7.267, 0.69, 10.996], [9.466, 3.115, 12.252], [6.619, 6.899, 5.706], [1.655, 0.714, 15.891], [10.299, 1.515, 9.876], [6.746, 7.108, 10.328], [3.594, 10.123, 8.129], [2.75, 7.057, 5.869], [8.254, 4.983, 11.076], [5.869, 4.754, 10.016], [6.833, 9.648, 10.763], [6.418, 1.572, 5.129], [9.166, 7.465, 5.274], [9.968, 9.476, 10.446], [3.431, 10.082, 6.522], [10.021, 4.987, 5.763], [7.791, 7.989, 5.988], [2.642, 0.963, 6.159], [6.151, 4.342, 5.154], [6.517, 0.387, 7.473], [3.035, 7.482, 11.137], [1.555, 7.408, 10.468], [3.279, 10.002, 9.687], [4.759, 1.944, 10.688], [9.66, 3.036, 7.684], [7.24, 5.607, 9.982], [9.029, 7.041, 8.435], [10.364, 6.546, 5.904], [6.956, 3.012, 5.698], [6.589, 1.735, 8.358], [8.534, 3.008, 5.302], [9.867, 3.431, 6.109], [0.173, 5.465, 12.14], [6.808, 8.206, 11.496], [7.341, 9.453, 5.435], [6.17, 7.082, 24.649], [8.562, 8.831, 22.642], [3.363, 0.081, 24.597], [5.807, 3.588, 19.411], [5.841, 1.832, 22.838], [9.979, 0.078, 23.127], [6.17, 0.082, 24.65], [3.313, 8.832, 22.64], [0.608, 7.294, 19.134], [9.773, 3.571, 21.01], [4.965, 2.162, 15.239], [3.073, 1.837, 20.487], [0.574, 3.514, 19.35], [7.314, 8.831, 24.227], [1.96, 7.197, 20.733], [8.451, 1.927, 20.541], [4.728, 7.082, 23.123], [5.661, 5.387, 15.15], [3.093, 8.888, 20.474], [8.406, 0.672, 12.14], [7.048, 9.448, 19.496], [5.841, 5.331, 22.837], [3.312, 1.833, 22.64], [0.921, 0.078, 24.653], [3.312, 5.335, 22.64], [0.344, 3.927, 17.053], [8.611, 3.582, 24.601], [8.278, 5.326, 20.539], [2.066, 5.329, 24.228], [6.17, 3.583, 24.651], [0.591, 8.83, 22.84], [1.976, 3.567, 20.834], [7.315, 5.331, 24.228], [2.066, 1.829, 24.228], [7.332, 7.77, 15.056], [7.315, 1.83, 24.228], [0.92, 3.58, 24.656], [3.361, 3.581, 24.596], [7.233, 3.615, 20.887], [4.442, 7.096, 21.022], [8.562, 1.832, 22.643], [5.658, 6.974, 19.328], [10.259, 6.745, 17.308], [3.362, 7.082, 24.599], [9.978, 7.079, 23.128], [4.729, 3.582, 23.123], [4.491, 0.206, 20.801], [7.226, 7.11, 20.664], [9.354, 4.738, 18.894], [2.977, 5.4, 20.542], [0.59, 5.329, 22.841], [4.362, 1.983, 18.649], [6.791, 1.658, 19.426], [9.767, 6.976, 20.799], [0.59, 1.83, 22.843], [5.568, 0.027, 18.899], [4.498, 3.448, 20.96], [1.762, 1.924, 18.906], [0.922, 7.079, 24.652], [2.067, 8.828, 24.227], [9.978, 3.579, 23.128], [9.798, 8.929, 19.024], [8.611, 7.082, 24.602], [8.611, 0.08, 24.6], [9.447, 0.106, 20.986], [8.521, 8.742, 20.533], [4.73, 0.083, 23.125], [0.533, 0.142, 19.018], [5.84, 8.832, 22.837], [1.881, 0.118, 20.662], [8.562, 5.333, 22.643], [4.192, 10.269, 13.968], [4.318, 8.585, 13.596], [1.381, 2.154, 15.118], [0.581, 9.707, 13.371], [0.357, 5.547, 13.882], [3.104, 3.752, 16.734], [6.068, 7.282, 17.402], [6.702, -0.064, 14.31], [0.613, 0.304, 17.015], [5.847, 3.375, 17.203], [8.645, 7.819, 14.006], [10.014, 6.916, 14.538], [4.47, 7.81, 15.122], [4.391, 5.324, 19.132], [9.74, 1.842, 19.04], [7.225, 3.333, 14.294], [9.243, 1.574, 14.63], [6.864, 5.268, 19.066], [6.636, 4.1, 15.804], [5.892, 7.009, 15.76], [1.565, 10.011, 14.717], [6.05, 1.584, 11.588], [5.68, 0.047, 16.87], [4.495, 8.768, 19.032], [9.547, 5.199, 17.217], [1.477, 5.367, 19.106], [9.367, 9.514, 14.139], [1.801, 8.873, 18.821], [3.18, 0.831, 16.464], [8.908, 3.13, 13.91], [8.065, 4.971, 16.36], [4.172, 2.368, 16.871], [1.622, 3.736, 15.832], [8.246, 0.404, 13.866], [5.236, 0.43, 15.238], [9.944, 4.271, 14.653], [5.594, 8.079, 12.521]]}, "run_times": ["melt and quench of 2 cells with the learned potential PET-MAD, 64 runs (180 atoms): 3,212 to 9,440 s each on 4 vCPUs (AMD EPYC, Intel Xeon).", "r²SCAN relaxation, 128 runs (180 atoms): 86 to 940 s each on 16 vCPUs (AMD EPYC, Intel Xeon).", "HSE06 single point, 4 runs (180 atoms): 495 to 1,134 s each on 16 vCPUs (AMD EPYC)."]}